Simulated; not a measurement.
{"formula": "Ca2AgGe", "space_group": "P4/mmm", "property": "Bader charges", "method": {"name": "r²SCAN, with Bader's analysis of the density", "program": "our DFT code", "known_error": "In our tests on over 100 crystals, our DFT code's and VASP's mean charges of an element differed by 0.01 e in the median, and by about 0.3 e at most, in perchlorates, where our DFT code's match a calculation with all the electrons."}, "notes": ["A Bader charge is not an oxidation state: in a salt it's usually smaller, and in an alloy it also counts how the atoms share the space.", "Our own script averages the atoms' charges, and gives any maximum of the density on a bond between two like atoms of a non-metal or metalloid to those atoms.", "Electrons between the atoms, as in an electride, count as an atom's unless the density has a maximum there."], "caution": "The crystal's structure or ground state is in some doubt; see the notes after the results.", "structure": {"cell": {"a": 5.247, "c": 3.491}, "sites": [["Ca", "2e", 0, 0.5, 0.5], ["Ag", "1a", 0, 0, 0], ["Ge", "1c", 0.5, 0.5, 0]], "relaxed_in": "r²SCAN", "starting_structure": "a calculated one from the Alexandria database"}, "values": {"mean_charges_e": {"Ca": 1.34, "Ag": -1.09, "Ge": -1.6}, "mean_basin_volumes_Å3": {"Ca": 14.5, "Ag": 31.5, "Ge": 35.7}}, "ground_state": {"method": "r²SCAN", "program": "our DFT code", "energy_above_hull_meV_per_atom": 76, "magnetic_order": "none"}, "notes_on_the_results": {"notes": ["The remaining notes are on the crystal's structure and ground state.", "Another structure of this formula, one from the Materials Project in space group Fm-3m, lies 29 meV per atom below the crystal."]}, "run_times": {"this_property": ["Our DFT code, r²SCAN single point with Bader charges (4 atoms, 2,106 k-points): 18 s on 4 vCPUs (Intel Xeon)."]}}